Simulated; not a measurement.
{"material": "amorphous Al₆₄B₂₁Zr₁₅ oxynitride with 14% N", "nominal_atomic_percent": {"Al": 25.89, "B": 8.5, "N": 8.34, "O": 51.21, "Zr": 6.07}, "how_its_cells_were_made": "The learned potential PET-MAD-S 1.6 cooled 6 melts of about 100 atoms (starting temperature 3500 to 4200 K) at 96 to 120 K/ps, with its pressure corrected to DFT's, to 45% of their starting temperature, and then to 300 K in a few ps. VASP, in r²SCAN+rVV10 without spin, then relaxed each glass's atoms and volume at 0 K. Springs kept the hot anions from pairing. So fast a quench leaves more disorder than a real glass has, and the composition may really crystallise or unmix.", "caution": "Some of these results are doubtful; see the notes after them.", "cell": "Number 3 of 6. One cell's values scatter about the glass's.", "atoms_in_the_cell": {"Al": 26, "B": 8, "N": 8, "O": 51, "Zr": 6}, "structure": {"method": "A learned potential's quench, last relaxed in r²SCAN+rVV10 by our DFT code.", "cubic_cell_side_angstrom": 10.365, "positions_angstrom": {"Al": [[9.58, 7.67, 6.98], [0.61, 9.69, 1.73], [2.75, 0.51, 5.54], [9.42, 8.63, 3.59], [5.15, 3.97, 1.33], [4.46, 4.19, 4.09], [7.0, 8.17, 8.86], [7.34, 3.42, 3.15], [3.68, 3.45, 9.69], [1.59, 2.32, 7.74], [2.65, 6.28, 0.36], [8.88, 4.35, 7.35], [5.7, 5.44, 7.75], [1.11, 4.23, 2.32], [8.01, 0.71, 2.87], [7.6, 6.11, 2.73], [7.72, 8.99, 5.77], [4.07, 0.39, 8.18], [1.02, 2.12, 0.49], [4.32, 2.86, 6.76], [3.78, 8.85, 0.56], [1.99, 4.5, 5.22], [7.52, 1.79, 5.91], [1.29, 5.58, 7.44], [10.15, 6.91, 1.18], [6.44, 2.9, 8.18]], "B": [[0.01, 5.07, 9.56], [6.4, 5.68, 4.99], [9.6, 4.44, 4.39], [4.31, 7.35, 8.92], [4.9, 9.45, 5.99], [0.77, 10.04, 7.18], [0.28, 8.77, 9.39], [6.57, 7.87, 0.85]], "N": [[6.85, 4.63, 1.59], [0.61, 4.34, 4.06], [0.32, 8.48, 0.31], [4.69, 3.92, 8.23], [0.11, 9.01, 8.06], [3.15, 7.61, 9.5], [5.55, 7.05, 8.54], [3.1, 1.5, 7.08]], "O": [[8.0, 0.21, 6.51], [9.93, 6.03, 7.4], [6.51, 0.21, 2.04], [5.55, 1.29, 8.46], [4.11, 7.87, 4.04], [3.54, 3.61, 5.41], [4.37, 10.3, 5.02], [2.08, 2.64, 9.43], [9.8, 3.98, 8.92], [7.18, 6.6, 4.42], [8.05, 2.26, 1.89], [7.59, 7.51, 0.06], [1.27, 5.93, 1.62], [4.78, 2.47, 0.39], [2.3, 1.32, 4.09], [9.53, 5.68, 0.08], [7.71, 9.44, 3.95], [7.4, 2.26, 9.67], [10.0, 1.3, 10.02], [2.25, 3.02, 1.68], [3.12, 5.19, 3.56], [9.05, 7.19, 2.51], [8.99, 4.32, 5.6], [4.41, 9.35, 7.23], [7.91, 8.0, 7.36], [0.89, 8.49, 3.07], [2.01, 6.15, 5.95], [1.67, 0.61, 1.27], [9.42, 8.29, 5.35], [5.6, 5.75, 6.05], [3.81, 4.87, 0.45], [1.57, 9.72, 6.16], [4.75, 3.01, 2.83], [8.36, 2.52, 7.33], [1.36, 3.87, 6.92], [6.01, 2.55, 6.35], [7.64, 1.93, 4.2], [4.07, 9.94, 2.11], [5.61, 8.74, 0.34], [8.69, 4.62, 3.3], [3.92, 10.34, 9.88], [6.2, 4.47, 4.23], [7.4, 9.92, 9.29], [6.4, 7.48, 2.15], [10.34, 3.44, 1.16], [5.98, 8.77, 5.53], [0.4, 0.99, 7.48], [9.52, 10.2, 2.55], [3.18, 7.5, 1.61], [1.32, 5.51, 9.29], [7.26, 4.62, 8.09]], "Zr": [[5.61, 9.05, 3.39], [8.79, 0.88, 8.56], [3.27, 1.45, 2.45], [5.91, 0.6, 0.06], [8.43, 3.62, 0.48], [2.48, 7.12, 3.5]]}}, "density": {"method": "The volume that VASP's r²SCAN+rVV10 gave after the learned potential's quench.", "known_error": "It was 4% from the measured density (root mean square) in 45 oxide glasses and dense films.", "g_per_cm3": 3.38}, "thermal_conductivity": {"method": "Calculated by the harmonic theory of Allen and Feldman, in r²SCAN+rVV10 without spin, by our plane-wave PAW DFT code. That relaxed the cell's atoms again at its volume, to 0.003 eV/Å, and found its force constants by perturbation theory, at 500 eV and Γ. They were interpolated to 4×4×4 wavevectors, with the long-ranged forces of the Born charges. A mode's diffusivity sums its couplings to the others by the heat flux, and we gave that sum's delta function a Gaussian's standard deviation of 1.5 meV, which is four spacings of the lower half of the modes. The modes have Bose–Einstein statistics, and the structure is frozen at every temperature. Anharmonicity, the long free paths of sound waves, any electrons' heat and a film's interfaces are left out.", "known_error": "It usually reads low, and it failed its check on films. For about 55 bulk oxide glasses at room temperature, it gave a median 0.8 of the measured value, and 0.65 to 1.1 for eight in ten. About a quarter of those were measured as diffusivities, which we multiplied by our own heat capacities. For 19 oxide and nitride films the median was 0.8 too, but that range was 0.5 to 1.6, and it predicted the changes between one laboratory's films no better than assuming none. In–Zn and In–Ga–Zn oxides read 0.45 to 0.75, and no oxide of Hf or Zr could be checked. Other temperatures are nearly unchecked, and the cold values can be much lower still, as Si₃N₄'s was at 100 K.", "at_300_k_w_per_m_k": 1.1, "along_x_y_and_z_at_300_k_w_per_m_k": [1.06, 1.04, 1.19], "by_temperature_w_per_m_k": {"100 K": 0.461, "150 K": 0.696, "200 K": 0.873, "250 K": 1.0, "300 K": 1.1, "400 K": 1.22, "500 K": 1.29, "600 K": 1.33}}, "dielectric_response": {"method": "Perturbation theory in r²SCAN+rVV10 by our DFT code, on a shifted 2×2×2 mesh, with the ions' part from the harmonic modes at Γ. One soft mode can dominate that part in a cell.", "known_error": "These weren't themselves checked against measurements. In 356 oxide cells both constants were a median 2% above those of a method in VASP, whose static constant erred by about 25% against measured oxides. That one was 1.6 to 1.8 times too high for five of nine films with much La or Zr, and only 0.4 to 0.6 of the four highest measured constants, those of Nb₂O₅, SrTa₂O₆, LaLuO₃ and a bismuth borate.", "electronic_dielectric_constant": 3.22, "static_dielectric_constant": 9.63, "mean_born_charges_e": {"Al": 2.82, "B": 2.04, "N": -2.15, "O": -1.96, "Zr": 4.64}}, "notes_on_the_results": {"caution": ["In this cell, as last relaxed in r²SCAN+rVV10 by our DFT code, boron has only two neighbours within 2 Å at 2 of 8 sites. The learned potential's fast quench often leaves such atoms, which a real glass needn't have. In r²SCAN+rVV10, cells with them typically have a harmonic mode at 1,800 to 2,100 cm⁻¹, which cells without them lack."]}, "run_times": ["r²SCAN+rVV10 relaxation, perturbation theory with a field and Allen–Feldman sums in our DFT code (99 atoms): 336 s on 16 vCPUs (AMD EPYC)."]}